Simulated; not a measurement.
{"formula": "Ca2GeO4", "space_group": "I4/mmm", "property": "Seebeck coefficient against doping and temperature", "of": {"carriers": "holes"}, "method": {"name": "Boltzmann equation at a constant relaxation time, on HSE06's bands with spin–orbit coupling, as our own script fitted them to its levels and r²SCAN's", "program": "The DFT code and BoltzTraP2 26.3.1"}, "notes": ["BoltzTraP2 interpolated the bands from 175 k-points that symmetry leaves distinct, and misses further points near the edges by about 1 meV.", "Each mass is that of one parabolic band with as many holes and the same conductivity or Seebeck coefficient.", "The values without an axis are for grains of all orientations side by side.", "While one sign of carrier conducts, the coefficient depends on how the relaxation time changes with energy, and not on its length. The second set of values has scattering in proportion to the density of states, which in doped crystals missed measurements by more, nearly always falling short, and sometimes had the wrong sign.", "Doping only moves the Fermi level in the static crystal's bands, which is crude at 10²¹ per cm³. Phonon drag and polarons are left out, and whether the crystal can be so doped or so heated isn't calculated.", "The remaining notes are on the crystal's structure and ground state.", "A real form can lie above another if it is made at high pressure or temperature. DFT can also misrank two forms, as r²SCAN puts rutile above anatase, and hcp Co above bcc.", "The gap in r²SCAN is typically 20 to 30% too narrow, by our tests."], "caution": "Some of these results are doubtful; see the notes after them.", "structure": {"cell": {"a": 3.73, "c": 11.706}, "sites": [["Ca", "4e", 0, 0, 0.3543], ["Ge", "2a", 0, 0, 0], ["O", "4c", 0, 0.5, 0], ["O", "4e", 0, 0, 0.1614]], "relaxed_in": "r²SCAN", "starting_structure": "a calculated one from the Materials Project"}, "values": {"net_doping_per_cm3": [1e+18, 1e+19, 1e+20, 1e+21], "seebeck_coefficient_microvolt_per_K": {"300 K": [624, 426, 233, 82], "600 K": [715, 517, 321, 142], "900 K": [773, 575, 378, 190]}, "seebeck_coefficient_with_scattering_by_density_of_states_microvolt_per_K": {"300 K": [572, 374, 185, 45], "600 K": [658, 459, 264, 84], "900 K": [709, 511, 314, 124]}, "seebeck_coefficient_by_axis_microvolt_per_K": {"a": {"300 K": [625, 428, 234, 79], "600 K": [718, 520, 324, 148], "900 K": [785, 587, 390, 206]}, "c": {"300 K": [622, 424, 232, 84], "600 K": [713, 515, 319, 137], "900 K": [764, 566, 368, 178]}}, "conductivity_over_relaxation_time_1e18_per_ohm_m_s": {"300 K": [0.021, 0.21, 2.0, 18], "600 K": [0.018, 0.18, 1.8, 15], "900 K": [0.014, 0.14, 1.4, 12]}, "conductivity_over_relaxation_time_by_axis_1e18_per_ohm_m_s": {"a": {"300 K": [0.013, 0.13, 1.3, 11], "600 K": [0.011, 0.11, 1.1, 9.7], "900 K": [0.009, 0.09, 0.89, 8.1]}, "c": {"300 K": [0.037, 0.37, 3.6, 32], "600 K": [0.031, 0.31, 3.1, 27], "900 K": [0.024, 0.24, 2.3, 21]}}, "fermi_level_below_the_valence_band_top_eV": {"300 K": [-0.12, -0.06, 0.0, 0.12], "600 K": [-0.31, -0.19, -0.06, 0.09], "900 K": [-0.52, -0.34, -0.16, 0.04]}, "conductivity_mass_in_electron_masses": {"300 K": [1.4, 1.4, 1.4, 1.6], "600 K": [1.6, 1.6, 1.6, 1.8], "900 K": [2.0, 2.0, 2.0, 2.3]}, "seebeck_mass_in_electron_masses": {"300 K": [2.7, 2.7, 2.7, 2.9], "600 K": [2.8, 2.8, 2.8, 2.8], "900 K": [2.9, 2.9, 2.9, 2.9]}, "highest_power_factor_over_relaxation_time_1e10_W_per_m_K2_s": {"300 K": 14, "600 K": 31, "900 K": 44}, "doping_at_that_power_factor_per_cm3": {"300 K": 4e+20, "600 K": 8e+20, "900 K": 1e+21}, "seebeck_coefficient_at_that_power_factor_microvolt_per_K": {"300 K": 137, "600 K": 160, "900 K": 190}, "gap_of_these_bands_eV": 5.09}, "ground_state": {"method": "r²SCAN", "program": "dft", "energy_above_hull_meV_per_atom": 99, "magnetic_order": "none"}, "notes_on_the_results": {"notes": ["The bands are r²SCAN's, corrected by a fit to HSE06's own levels at 60 k-points. Near the edges the fit misses a point that is left out of it by about 2 meV, on average.", "The bands have a gap of 5.09 eV, against a gap of 4.03 eV in r²SCAN with spin–orbit coupling.", "Within 0.3 eV of their top, the valence bands have maxima at the zone-boundary point k = (0.5, 0.5, 0) (2 valleys) and at the zone-boundary point k = (0.5, 0.5, 0) (2 valleys, 0.27 eV lower). Here k is in the reciprocal axes of the conventional cell. Valleys with a barrier of under 15 meV between them count as one.", "The highest power factor is sought among the dopings of 10¹⁷ to 10²¹ per cm³ that give the coefficient the carriers' own sign, and leave the Fermi level within 0.5 eV of the gap. At 900 K it is still rising at one of those limits.", "The remaining notes are on the crystal's structure and ground state.", "The crystal lies 99 meV per atom above another structure of this formula, a measured one (COD 2104154) in space group Pnma."], "on_the_method": {"known_error": "In our only tests with gaps over 1 eV in r²SCAN, on three oxides and TiCoSb, whose gaps reach 2.2 eV, it fell short of all 14 measured coefficients, typically by a third."}}, "run_times": {"this_property": ["r²SCAN+SOC single point with band energies, 2 runs (7 atoms, 100 k-points): 8 s (bands at 60 k-points) and 11 s (bands at 100 k-points) on 16 vCPUs (AMD EPYC).", "r²SCAN+SOC single point with band energies, 4 runs (7 atoms, 100 k-points): from 9 s (bands at 12 k-points) to 13 s (bands at 27 k-points) on 4 vCPUs (AMD EPYC), summing to 43 s.", "Gaussian-process model of a hybrid's correction to the bands, 3 runs: 1 s each on 4 vCPUs (Intel Xeon), summing to 3 s.", "HSE06+SOC single point with band energies, 2 runs (7 atoms, 75 k-points, light settings): 36 s (bands at 28 k-points) and 43 s (bands at 20 k-points) on 16 vCPUs.", "BoltzTraP2, band interpolation and Boltzmann transport (7 atoms, 6 bands, 175 irreducible k-points): 8 s on 4 vCPUs (Intel Xeon).", "BoltzTraP2, band interpolation and search for valleys (7 atoms, 6 bands, 175 irreducible k-points): 4 s on 4 vCPUs (Intel Xeon).", "Together these used 30 vCPU-minutes."]}}